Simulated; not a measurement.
{"formula": "Sc4Co2IrCu", "space_group": "R-3m", "property": "relaxed structure and formation energy", "method": {"name": "r²SCAN", "program": "dft", "known_error": "On magnetic metals in our tests, it missed measured formation enthalpies by 0.08 eV per atom and volumes by 2% on average. Its competing phases and elements may have used any of our builds. Put on one zero, their energies agreed within 0.13 meV per atom in nine of ten, but about one magnetic run in fifty ended in another state."}, "notes": ["A learned potential took the relaxation's first steps, and DFT finished it. No distortion of lower symmetry was looked for, except any that an order of spins or orbitals brings, so the crystal may be unstable against one.", "The values with spin–orbit coupling rest on a further run, with no atom moved and the spins started along c. All the others leave it out.", "The hull is built from a list of measured and predicted phases of these elements, in the same method. Most of those were relaxed by a learned potential and then loosely by DFT, which in a few left the potential's cell as it was.", "In our tests the cohesive energies of 22 transition metals missed by 0.4 eV per atom on average, and a compound carries its elements' errors in proportion.", "The states at the Fermi level are averaged over about 0.1 eV.", "A label such as Sc1 counts that element's sites, in the structure's order.", "Our list of phases has no other structure of this formula, so none was compared.", "r²SCAN puts the magnetic metals Cr, Fe and Co too low in energy beside many of their compounds, so one that has been made can seem unstable, most of all where that element is among its competing phases. In our tests, the formation energies of CoSb, Co₂P, Zr₂Co, HfCo₂, FeGe, FeSi and Cr₃Si lay about 0.1 to 0.2 eV per atom above measured ones, but those of Pt's alloys with Cr or Fe (CrPt₃, FePt, FePt₃ and Fe₃Pt) lay about as far below.", "r²SCAN can give a metal moments that are too large, or that the real one lacks, and can choose the wrong order."], "structure": {"cell": {"a": 4.521, "c": 22.203}, "sites": [["Sc", "6c", 0, 0, 0.1233], ["Sc", "6c", 0, 0, 0.3737], ["Co", "6c", 0, 0, 0.25], ["Ir", "3a", 0, 0, 0], ["Cu", "3b", 0, 0, 0.5]], "relaxed_in": "r²SCAN", "before_relaxation": {"source": "a calculated one from the Alexandria database", "space_group": "R-3m", "cell": {"a": 4.507, "c": 22.097}, "sites": [["Sc", "6c", 0, 0, 0.1243], ["Sc", "6c", 0, 0, 0.3747], ["Co", "6c", 0, 0, 0.2499], ["Ir", "3a", 0, 0, 0], ["Cu", "3b", 0, 0, 0.5]]}}, "values": {"formation_energy_eV_per_atom": -0.507, "energy_above_hull_meV_per_atom": 21, "cohesive_energy_eV_per_atom": 5.08, "band_gap_eV": 0.0, "states_at_fermi_level_per_eV_per_atom": 0.59, "unenhanced_sommerfeld_coefficient_mJ_per_K2_per_mol_of_atoms": 1.4, "density_g_per_cm3": 7.01, "volume_Å3_per_atom": 16.38, "magnetic_order": "antiferromagnetic", "kind_of_order_is_decided_in_this_method": true, "net_moment_μB_per_formula_unit": 0.0, "formation_energy_with_spin_orbit_eV_per_atom": -0.504, "band_gap_with_spin_orbit_eV": 0.0, "states_at_fermi_level_with_spin_orbit_per_eV_per_atom": 0.58, "dimensions_of_bonding": 3, "is_polar": false, "nearest_neighbours_Å": {"Sc–Ir": 2.74, "Sc–Co": 2.75, "Sc–Cu": 2.78}, "neighbours": {"Sc1": "1 Ir at 2.74 Å, 4 Co (3 at 2.76 and 1 at 2.81 Å), 3 Cu at 2.78 Å and 6 Sc (3 at 3.19 and 3 at 3.24 Å)", "Sc2": "4 Co (1 at 2.75 and 3 at 2.78 Å), 3 Ir at 2.76 Å, 1 Cu at 2.80 Å and 6 Sc (3 at 3.17 and 3 at 3.19 Å)", "Co": "8 Sc at 2.75 to 2.81 Å, 3 Ir at 3.20 Å and 3 Cu at 3.20 Å", "Ir": "8 Sc (2 at 2.74 and 6 at 2.76 Å) and 6 Co at 3.20 Å", "Cu": "8 Sc (6 at 2.78 and 2 at 2.80 Å) and 6 Co at 3.20 Å"}, "lowest_mixture_of_other_formulas": [{"formula": "Sc2CoIr", "space_group": "Fm-3m", "share_of_atoms": 0.5, "formation_energy_eV_per_atom": -0.763, "structure_is_from": "the Materials Project"}, {"formula": "Sc2CoCu", "space_group": "P4/mmm", "share_of_atoms": 0.5, "formation_energy_eV_per_atom": -0.294, "structure_is_from": "Alexandria"}], "energy_above_that_mixture_meV_per_atom": 21}, "notes_on_the_results": {"notes": ["The formation energy is relative to hcp Sc (ferromagnetic in r²SCAN, unlike the real metal; the moments lower that metal by about 40 meV per Sc atom), ferromagnetic fcc Co (lower in r²SCAN than its usual form), fcc Ir and fcc Cu."]}, "run_times": {"relaxation_and_ground_state": ["The learned potential PET-OMat, first guess at the structure, which DFT may not use (8 atoms): 7 s on 4 vCPUs (AMD EPYC).", "r²SCAN single point, 4 runs (8 atoms): from 10 s (75 k-points, spin-polarised) to 20 s (392 k-points, spin-polarised, light settings) on 4 vCPUs (AMD EPYC), summing to 57 s.", "r²SCAN single point, 8 runs (spin-polarised): from 11 s (16 atoms, 196 k-points, light settings) to 29 s (16 atoms, 336 k-points) on 16 vCPUs (AMD EPYC), summing to 2.4 min.", "r²SCAN relaxation (8 atoms, 338 k-points, spin-polarised, 6 steps): 15 s on 16 vCPUs (AMD EPYC).", "r²SCAN single point with band energies (16 atoms, 336 k-points, bands at 265 k-points, spin-polarised): 63 s on 16 vCPUs (AMD EPYC).", "r²SCAN single point with density of states (16 atoms, 80 k-points, 640-point k-mesh for the density of states, spin-polarised): 41 s on 16 vCPUs (AMD EPYC).", "r²SCAN+SOC single point with density of states (16 atoms, 80 k-points, 640-point k-mesh for the density of states): 2.8 min on 16 vCPUs (AMD EPYC).", "Together these used 2.0 vCPU-hours."]}}